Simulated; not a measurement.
{"formula": "Ag2ZnSiS4", "space_group": "Pmn2_1", "property": "point defect", "of": {"defect": "Zn on Si's site"}, "method": {"name": "r²SCAN supercell at one k-point, searched from several starting structures in PBEsol, corrected for its size, and set against HSE06's band edges", "program": "VASP 6.6.1, with our DFT code for the band edges and the permittivity, and pydefect 0.10.1 for the correction"}, "notes": ["Charges from +2 to −2 were calculated, in a supercell of 48 atoms whose images lie 9.5 Å apart. There, at one mean-value k-point, away from Γ, VASP relaxed 16 defect structures with PBEsol, and then, with r²SCAN, the best at each charge that the defect held. A relaxation stops, often at its first step in the second functional, once it is predicted to gain under 4 meV more in the first or 8 meV in the second, and that gain is counted. One that runs out of steps may have up to 50 meV left. The size correction (after Kumagai and Oba) uses a static permittivity of 7.9 to 8.8 by axis.", "The remaining notes are on the crystal's structure and ground state.", "r²SCAN puts Cu's and Ag's filled d levels too high, so such a compound's gap is typically 0.6 to 1.1 eV too narrow, and can close."], "caution": "Some of these results are doubtful; see the notes after them.", "structure": {"cell": {"a": 7.321, "b": 7.045, "c": 6.444}, "sites": [["Ag", "4b", 0.2395, 0.1662, 0], ["Zn", "2a", 0, 0.3614, 0.4809], ["Si", "2a", 0, 0.6637, 0.9849], ["S", "2a", 0, 0.3909, 0.8452], ["S", "2a", 0, 0.6522, 0.3152], ["S", "4b", 0.2387, 0.8196, 0.8904]], "relaxed_in": "r²SCAN", "starting_structure": "a calculated one from the Open Quantum Materials Database"}, "values": {"host_band_gap_eV": 2.54, "stable_charges": [0, -1, -2], "transition_levels": [{"charges": "0/-1", "above_valence_band_eV": 0.7, "below_conduction_band_eV": 1.84}, {"charges": "-1/-2", "above_valence_band_eV": 1.11, "below_conduction_band_eV": 1.43}], "formation_energy_with_fermi_level_at_valence_band_top_eV": {"+2": 1.93, "+1": 1.88, "0": 1.65, "-1": 2.35, "-2": 3.46}, "formation_energy_with_fermi_level_in_mid_gap_eV": 0.92, "growth_for_these_energies": {"favours_the_defect": "most", "chemical_potentials_from_elements_at_0_K_eV": {"Zn": -1.96, "Si": -2.31}, "in_equilibrium_with": ["elemental S", "solid ZnS from the Materials Project", "solid Ag₁₀Si₃S₁₁ from the Materials Project"]}, "opposite_growth": {"chemical_potentials_from_elements_at_0_K_eV": {"Zn": -1.4, "Si": -1.15}, "in_equilibrium_with": ["elemental Ag", "solid SiS₂ from the Materials Project"], "adds_to_formation_energy_eV": 0.59}, "unpaired_electrons": {"0": 2, "-1": 1, "-2": 0}}, "ground_state": {"method": "r²SCAN", "program": "our DFT code", "energy_above_hull_meV_per_atom": 14, "magnetic_order": "none"}, "notes_on_the_results": {"notes": ["Aligned by the mean electrostatic potential, HSE06's valence-band top lies 0.50 eV below r²SCAN's, and its conduction-band bottom 0.20 eV above r²SCAN's, whose gap is 1.84 eV with the supercell's settings. Unless it is said below, a deep level stays put while those edges move, so its depth changes by that edge's shift.", "No positive state was found to be stable in the gap (though the crossing (+1/0) lies only 0.23 eV inside the valence band).", "At a charge of −2, it has 4 S at 2.29 to 2.32 Å, where Si had 4 S at 2.12 to 2.15 Å. At a charge of −1, with one unpaired electron and 42% of the atoms' spin on two S and two Ag, it has 4 S at 2.31 Å, where Si had 4 S at 2.12 to 2.15 Å. At a charge of 0, with two unpaired electrons, it has 4 S at 2.29 to 2.32 Å, where Si had 4 S at 2.12 to 2.15 Å.", "At a charge of +2 it or the atoms near it can rearrange, but the best such structure that was found misses being stable by 0.28 eV where it comes nearest: it has 3 S at 2.20 to 2.32 Å, where Si had 4 S at 2.12 to 2.15 Å (of which 1 S is now 2.95 Å away), and lies 0.8 Å off the site, and one S atom has moved 1.5 Å off its site, and two S have formed a bond of 2.04 Å.", "The following capture's numbers are only for information, and aren't settled, since its level may in truth be shallow. At a charge of −1 the defect can capture an electron from the conduction-band bottom, which frees 1.43 eV. The atoms then move, by 1.3 amu^½ Å in mass-weighted distance, and give 0.12 eV to phonons, so the emission peaks at 1.31 eV. Of that relaxation, 0.08 eV is the correction for the cell's size, mostly for the ions' polarisation beyond it. The motion and its forces are only those within the cell. They relax too little within the cell for the phonons' energy to be told from noise, but by a classical estimate the band is 0.18 eV wide at half its height at 300 K. As it came, that energy is 35 meV, for a Huang–Rhys factor of 3.3, which is only for information. The two states' parabolas cross 3.7 eV up, which is the classical barrier to capture without light. Any error in HSE06's gap passes into these energies.", "With the Fermi level less than 0.81 eV below the conduction-band bottom its energy is below zero, so it would form until it had pushed the Fermi level back.", "The depth of the level (−1/−2) is nearly all the valence-band top's move to HSE06's and the size correction, so it may in truth be shallow. Each charge's spin was chosen at a k-point that splits degenerate levels, and in PBEsol unless another came close there, so a higher one may be the true one. Only the nearest neighbours are listed, so longer bonds may be left out. HSE06 often makes so wide a gap too narrow, by a few tenths of an eV or, in the widest, by over 2 eV, so levels may lie further from one edge or both than is given, and one just inside the true gap may be missed. The edges' error also passes into the formation energies of charged states, and of those with a shallow or localised carrier.", "The remaining notes are on the crystal's structure and ground state.", "The crystal lies 14 meV per atom above another structure of this formula, one from the Materials Project in space group Pc."], "on_the_method": {"known_error": "This sort of defect wasn't checked systematically, but donors' levels deeper than 0.1 eV were 0.4 eV from measured ones on average, and anion vacancies' 0.6 eV; formation energies were 0.5 eV off for Schottky and Frenkel pairs, nearly all in halides, and a like calculation of neutral oxygen vacancies was 0.8 eV off."}}, "run_times": {"this_property": ["Our DFT code, r²SCAN single point (16 atoms, 36 k-points): 12 s on 4 vCPUs (AMD EPYC).", "Our DFT code, HSE06 single point (16 atoms, 36 k-points): 84 s on 16 vCPUs (AMD EPYC).", "Our DFT code, r²SCAN single point with band energies (16 atoms, 54 k-points, bands at 4 k-points): 16 s on 4 vCPUs (AMD EPYC).", "Our DFT code, r²SCAN DFPT Γ-point phonons, permittivity and Born charges with their ground state (16 atoms, 48 k-points, 150-point k-mesh for the density and further k-points of its own for the field's response): 2.2 min on 16 vCPUs (AMD EPYC).", "pydefect, finite-size charge corrections, 22 runs: 2 to 3 s each on 4 vCPUs, summing to 50 s.", "Its runs, timed or not, include those on the perfect crystal, and any on an element, but not those behind its hull of competing phases."]}}